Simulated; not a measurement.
{"formula": "CdZnTe2", "space_group": "P-4m2", "property": "point defect", "of": {"defect": "In on Cd's site"}, "method": {"name": "HSE06 supercell at one k-point, with the atoms held where r²SCAN+rVV10 left them after a search in PBEsol, and corrected for its size", "program": "VASP 6.6.1, with our DFT code for the band gap and the permittivities, and pydefect 0.10.1 for the correction", "known_error": "Twenty donors' levels were 0.13 eV from measured ones on average, but the eight deeper than 0.1 eV were 0.3 off and the worst 1.2."}, "notes": ["Charges from +1 to −1 were calculated, in a supercell of 48 atoms whose images lie 11.8 Å apart. There, at one mean-value k-point, away from Γ, VASP relaxed nine defect structures with PBEsol, and then, with r²SCAN+rVV10, the best at each charge that the defect held. A relaxation stops, often at its first step in the second functional, once it is predicted to gain under 4 meV more in the first or 8 meV in the second, and that gain is counted. One that runs out of steps may have up to 50 meV left. The size correction (after Kumagai and Oba) uses a static permittivity of 10.4 to 10.6 by axis.", "A DX centre isn't ruled out, since the search has missed that deep state of charge −1 in other such donors. Only the nearest neighbours are listed, so longer bonds may be left out.", "A shallow level's depth isn't the hybrid's own, since the model takes its mass and permittivity from the study in r²SCAN.", "The remaining notes are on the crystal's structure and ground state.", "The gap in r²SCAN+rVV10 is typically 20 to 30% too narrow, by our tests.", "With spin–orbit coupling a gap in r²SCAN+rVV10 is usually too narrow, so it needn't be nearer the real one than the gap without."], "caution": "Some of these results are doubtful; see the notes after them.", "values": {"host_band_gap_eV": 1.82, "stable_charges": [1, 0], "transition_levels": [{"charges": "+1/0", "above_valence_band_eV": 1.8, "below_conduction_band_eV": 0.01, "kind": "shallow donor"}]}, "structure": {"cell": {"a": 4.436, "c": 6.346}, "sites": [["Cd", "1a", 0, 0, 0], ["Zn", "1c", 0.5, 0.5, 0.5], ["Te", "2g", 0, 0.5, 0.2705]], "relaxed_in": "r²SCAN+rVV10", "starting_structure": "an ordered model of a disordered alloy, made by putting other elements into a structure from the Materials Project or the Crystallography Open Database and relaxing it with the learned potential PET-OMat"}, "ground_state": {"method": "r²SCAN+rVV10", "program": "our DFT code", "energy_above_hull_meV_per_atom": 12, "magnetic_order": "none"}, "notes_on_the_results": {"notes": ["VASP then ran HSE06 on four of the defect's structures and on the perfect cell, with the atoms held. Those are the states that were stable in r²SCAN or might become so, and the hybrid hasn't tested any other charge. The valence-band top is the perfect cell's highest level, moved by r²SCAN's step from its k-point to the true top, and the gap of 1.8 eV is HSE06's by our DFT code. These values leave out spin–orbit coupling, which narrows the ground state's gap by 0.27 eV.", "As the Fermi level rises through the gap, the defect's charge goes from +1 to 0. (+1/0) is shallow: no deeper state of its electron was found, and a hydrogen-like model with a calculated band mass of 0.12 free-electron masses binds it by roughly 0.015 eV. No negative state was found to be stable in the gap (though the crossing (+1/−1) lies only 0.03 eV inside the conduction band).", "Counting from the valence-band top, the study from r²SCAN+rVV10's energies, in the same gap, has (+1/0) at 1.74 eV; (0/−1) unsettled at 1.75 eV. That study's energy at a charge of 0 isn't plain r²SCAN's, whose self-interaction tends to spread a carrier. The trapped electron's energy is taken from its orbital, as calculated in the same structure without that carrier. Not all of that study's levels are settled.", "At a charge of +1, it has 4 Te at 2.79 Å, where Cd had 4 Te at 2.80 Å.", "The remaining notes are on the crystal's structure and ground state.", "Another structure of this formula, one from the Materials Project in space group I-42d, lies 8 meV per atom below the crystal."]}, "run_times": {"this_property": ["Our DFT code, r²SCAN single point, 2 runs (4 atoms): 5 s (72 k-points) and 7 s (294 k-points) on 4 vCPUs (AMD EPYC).", "Our DFT code, r²SCAN single point with band energies, 3 runs (4 atoms): from 4 s (72 k-points, bands at 13 k-points) to 10 s (72 k-points, bands at 66 k-points) on 4 vCPUs (AMD EPYC), summing to 18 s.", "Our DFT code, HSE06 single point with band energies (4 atoms, 108 k-points, bands at 2 k-points): 22 s on 16 vCPUs (Intel Xeon).", "Our DFT code, r²SCAN DFPT Γ-point phonons, permittivity and Born charges with their ground state (4 atoms, 245 k-points, 700-point k-mesh for the density and further k-points of its own for the field's response): 1.8 min on 4 vCPUs (Intel Xeon Platinum 8375C).", "pydefect, finite-size charge corrections, 16 runs: 1 to 3 s each on 4 vCPUs, summing to 32 s.", "Its runs, timed or not, include those on the perfect crystal, and the semilocal search for the defect's structures."]}}